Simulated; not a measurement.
{"formula": "LiNbO2", "space_group": "P6_3/mmc", "property": "point defect", "of": {"defect": "Cl on O's site"}, "method": {"name": "HSE06 supercell at one k-point, with the atoms held where r²SCAN left them after a search in PBEsol, and corrected for its size, with a higher spin's energy counted from its closed shell's by a second code", "program": "VASP 6.6.1, with our DFT code for the band gap and the permittivities, our DFT code for the energy of a higher spin against its closed shell, and pydefect 0.10.1 for the correction", "known_error": "Twenty donors' levels were 0.13 eV from measured ones on average, but the eight deeper than 0.1 eV were 0.3 off and the worst 1.2. None of those checks against measurement had a state whose energy was counted from its closed shell's by a second code, as one is here."}, "notes": ["Charges from +1 to −3 were calculated, in a supercell of 96 atoms whose images lie 10.1 Å apart. There, at one mean-value k-point, away from Γ, VASP relaxed 16 defect structures with PBEsol, and then, with r²SCAN, the best at each charge that the defect held. A relaxation stops, often at its first step in the second functional, once it is predicted to gain under 4 meV more in the first or 8 meV in the second, and that gain is counted. One that runs out of steps may have up to 50 meV left. The size correction (after Kumagai and Oba) uses a static permittivity of 8.8 to 17.8 by axis.", "In such a compound of Nb, HSE06's gap may be too wide as well as too narrow, and the levels' depths err with it.", "The remaining notes are on the crystal's structure and ground state.", "The gap in r²SCAN is typically 20 to 30% too narrow, by our tests."], "values": {"host_band_gap_eV": 2.4, "stable_charges": [1, 0, -1], "transition_levels": [{"charges": "+1/0", "above_valence_band_eV": 1.67, "below_conduction_band_eV": 0.73}, {"charges": "0/-1", "above_valence_band_eV": 2.02, "below_conduction_band_eV": 0.38}]}, "structure": {"cell": {"a": 2.903, "c": 10.436}, "sites": [["Li", "2a", 0, 0, 0], ["Nb", "2c", "1/3", "2/3", 0.25], ["O", "4f", "1/3", "2/3", 0.6232]], "relaxed_in": "r²SCAN", "starting_structure": "a measured one from the Crystallography Open Database"}, "ground_state": {"method": "r²SCAN", "program": "our DFT code", "energy_above_hull_meV_per_atom": 0, "magnetic_order": "none"}, "notes_on_the_results": {"notes": ["VASP then ran HSE06 on five of the defect's structures and on the perfect cell, with the atoms held. Those are the states that were stable in r²SCAN or might become so, and the hybrid hasn't tested any other charge. The valence-band top is the perfect cell's highest level, moved by r²SCAN's step from its k-point to the true top, and the gap of 2.4 eV is HSE06's by our DFT code.", "As the Fermi level rises through the gap, the defect's charge goes from +1 to 0, then −1. (+1/0) lies 1.67 eV above the valence-band top and 0.73 eV below the conduction-band bottom. (0/−1) lies 2.02 eV above the valence-band top and 0.38 eV below the conduction-band bottom.", "At a charge of +1, it has 3 Li at 2.24 Å and 3 Nb at 2.45 Å, where O had 3 Li at 2.11 Å and 3 Nb at 2.14 Å, and lies 0.3 Å off the site. At a charge of 0, with one unpaired electron and 71% of the atoms' spin on three Nb, it has 3 Li at 2.23 Å and 3 Nb at 2.45 to 2.50 Å, where O had 3 Li at 2.11 Å and 3 Nb at 2.14 Å, and lies 0.4 Å off the site. At a charge of −1, with two unpaired electrons and 62% of the atoms' spin on three Nb, it has 3 Li at 2.21 Å and 3 Nb at 2.50 Å, where O had 3 Li at 2.11 Å and 3 Nb at 2.14 Å, and lies 0.4 Å off the site.", "Where a closed shell's last filled and first empty orbitals lay close in energy and were at least partly localised, our DFT code relaxed it in r²SCAN both without spin and as a triplet. For the charge of −1, where they lay 0.21 eV apart, the triplet was then relaxed in VASP too, and there it lies 0.07 eV lower than the closed shell, and so takes its place. So the spin at −1 is unsure in r²SCAN. Our DFT code then ran HSE06 on both spins, each held at its own structure in r²SCAN. The higher spin's energy is VASP's for the closed shell plus our DFT code's difference, and its atoms' spins are our DFT code's, by Hirshfeld's partition. In HSE06 the triplet at −1 is 0.12 eV lower than the closed shell, and takes its place. That is too near for HSE06 to settle the spin. No state with opposed spins and no net moment was sought.", "Each charge's spin was chosen in PBEsol, unless a triplet was run as above, and at a k-point that splits degenerate levels, so a higher one may be the true one. Only the nearest neighbours are listed, so longer bonds may be left out."]}, "run_times": {"this_property": ["Our DFT code, r²SCAN single point (8 atoms, 192 k-points): 3 s on 4 vCPUs (Intel Xeon).", "Our DFT code, HSE06 single point with band energies (8 atoms, 192 k-points, bands at 2 k-points): 14 s on 16 vCPUs (AMD EPYC).", "Our DFT code, r²SCAN single point with band energies (8 atoms, 300 k-points, bands at 4 k-points): 3 s on 4 vCPUs (Intel Xeon).", "Our DFT code, r²SCAN DFPT Γ-point phonons, permittivity and Born charges with their ground state (8 atoms, 243 k-points, 400-point k-mesh for the field's response in a reduced basis): 27 s on 16 vCPUs (AMD EPYC).", "pydefect, finite-size charge corrections, 25 runs: 2 to 4 s each on 4 vCPUs, summing to 57 s.", "Our DFT code, r²SCAN relaxation of a supercell's atoms, to compare its spins, 2 runs (96 atoms, 1 k-point): 57 s (2 steps) and 3.2 min (spin-polarised, 3 steps) on 4 vCPUs (Intel Xeon).", "Our DFT code, HSE06 single point of a supercell, to compare its spins, 2 runs (96 atoms, 1 k-point): 4.1 min (spin-polarised) and 5.0 min on 4 vCPUs (Intel Xeon).", "Its runs, timed or not, include those on the perfect crystal, and the semilocal search for the defect's structures."]}}